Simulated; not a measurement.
{"material": "amorphous SiO₂/largely crystalline HfO₂ with an oxide layer of 75% Lu and 25% Sc", "family": "dipole layers between amorphous silica and largely crystalline hafnia", "design": {"dopant": "Sc", "codopant": "Lu", "share": 75}, "added_cations_1e14_per_cm2": {"Lu": 5.44, "Sc": 1.81}, "method": "Learned potentials made this structure. NEP89 quenched the two films, and PET-MAD relaxed them, and then, with every mass set to 25 u, melted the middle of the stack at 5000 K, held it at 3200 K for 4.5 ps, cooled it to 1400 K in 9 ps and then to 100 K, and relaxed it. r²SCAN at 500 eV (PAW, Γ point, dipole correction) then relaxed it for up to 12 steps, towards 0.12 eV/Å. Atoms tagged 0 stayed where the potentials put them, and those tagged 2 moved as one body. The undoped stacks' and crystalline oxides' values were calculated beforehand in the DFT code, with the same PAW files. A threshold shift is the vacuum step of a blank, which is the same stack with a layer of HfO₂, less this stack's.", "check_against_measurements": "This method missed its check: for six elements, differences between mean shifts were 0.32 V off, where 0.25 was allowed and predicting no change gives 0.44. That supports a large change's direction, and not its size. The other quantities are unchecked. No measured shift was compared for Lu. Measured with Sc alone, in other stacks: −0.05 V for a whole film of its oxide, with fixed charge taken out (Adachi et al., ECS Transactions 11(4), 157, 2007).", "limits": "There is no silicon channel, gate metal or fixed charge, and the layer was put at the interface by hand. The potentials have no explicit long-range electrostatics. PET-MAD's energies favour large dipoles more than r²SCAN's do, so it probably exaggerates differences between layers. The slab's free faces can set its gap. The melt's height is fixed by an assumed volume for each oxide, which the added thickness mostly repeats.", "note": "This is one small glass. Its step scatters from glass to glass by 0.6 to 1.2 V, depending on the layer, so only the mean of many is a prediction. A state's shares are as the DFT code divides it among the atoms, and another division would give other shares.", "zero_of_the_shifts": "The blank only adds HfO₂ to HfO₂, which should shift nothing, yet its vacuum step lies 0.26 ± 0.05 V from that of the stack with no layer, for an unknown cause. So the zero of these shifts is unsure by about that much, and those from the blank were mostly more negative than the measured ones. This layer's mean shift is negative from the blank and positive from the stack with no layer, so the calculation doesn't show which way it moves a threshold.", "threshold_shift_of_all_cells_V": {"mean": -0.256, "standard_error": 0.078, "cells": 124, "mean_from_the_stack_with_no_layer": 0.012}, "r2SCAN": {"vacuum_step_hafnia_less_silica_eV": -2.727, "slab_gap_eV": 3.285, "highest_filled_state_shares": {"O": 0.88, "Si": 0.03, "Hf": 0.0, "Lu": 0.09, "Sc": 0.0}, "lowest_empty_state_shares": {"O": 0.4, "Si": 0.0, "Hf": 0.6, "Lu": 0.0, "Sc": 0.0}, "threshold_shift_V": 1.037, "largest_force_left_eV_per_angstrom": 0.075, "dopants": {"Lu": {"effective_coordination_number": 5.08, "oxygen_bond_angstrom": 2.183, "share_of_its_oxygens_on_Si": 0.55, "share_of_its_oxygens_on_Hf": 0.65}, "Sc": {"effective_coordination_number": 5.14, "oxygen_bond_angstrom": 2.124, "share_of_its_oxygens_on_Si": 0.56, "share_of_its_oxygens_on_Hf": 0.56}}, "Si_O_Si_bridges": 37, "oxygens_on_one_Si": 21, "O_O_bonds": 0}, "structure_from_the_learned_potentials": {"cell_angstrom": [10.5, 10.5, 29.0], "elements": "O O O O O O O O O Si O O Si Si O Si Si Si O O O O O O O Si O O O O O Si O O O O O O O O O O Si Si Si O Si O O O Si O O O Si Si O O Si Si Si O Si O Si Si O O Si O Si Si O Hf O O O O O O O Hf Hf O O O Hf Hf O Hf O O O Hf Hf O Hf O O O Hf O O O O O O Hf O O O O Hf O O Hf O Hf Hf O O O O Hf O Hf O O O O O Hf O Hf Hf O Hf Hf O Hf O Hf O O Lu O O O O O O O Sc O Lu Lu O O O Lu Lu Sc Lu O", "tags": "10010001001010111010110111011000110111100011001000000010111011111011000022212112122111212112221111111212121121222111112212211211122222122122212211111111111111111111", "positions_angstrom": [[2.574, 2.396, 10.527], [7.977, 2.748, 7.021], [0.426, 9.484, 7.603], [3.188, 8.267, 13.287], [2.584, 2.646, 5.893], [4.185, 0.449, 6.354], [9.515, 9.741, 5.416], [1.628, 5.774, 10.038], [2.039, 4.202, 7.92], [7.746, 1.691, 8.216], [10.051, 7.715, 18.501], [6.371, 1.012, 7.76], [3.312, 1.788, 9.222], [0.568, 9.525, 5.977], [7.401, 3.695, 15.251], [4.475, 4.269, 12.367], [1.55, 5.253, 11.576], [9.56, 9.828, 8.391], [6.584, 9.876, 10.404], [1.297, 8.131, 5.479], [8.48, 6.138, 10.288], [4.236, 0.6, 9.776], [8.597, 4.931, 5.779], [10.413, 9.851, 12.706], [7.416, 2.255, 9.717], [1.34, 2.279, 11.61], [0.085, 3.268, 6.391], [9.679, 4.61, 14.183], [5.488, 5.27, 13.087], [8.351, 9.051, 7.635], [9.152, 0.88, 8.221], [5.559, 10.349, 7.012], [1.593, 1.747, 13.129], [0.549, 6.177, 12.473], [2.138, 6.81, 7.655], [8.01, 9.954, 13.78], [9.944, 9.503, 9.965], [4.366, 2.968, 8.674], [7.571, 8.902, 15.912], [9.245, 4.48, 8.363], [2.243, 1.184, 8.046], [7.773, 6.522, 7.73], [9.035, 3.388, 15.036], [3.315, 9.3, 12.019], [9.147, 3.828, 6.855], [1.614, 5.299, 5.596], [5.091, 4.312, 9.27], [8.038, 7.598, 5.394], [1.598, 0.23, 5.644], [6.657, 4.666, 8.99], [1.607, 3.85, 6.401], [4.051, 5.562, 8.913], [10.165, 6.702, 6.759], [6.602, 9.758, 5.873], [6.969, 2.782, 11.187], [1.216, 6.734, 6.32], [7.943, 3.833, 11.817], [4.335, 8.726, 10.855], [5.124, 9.731, 9.789], [2.69, 1.112, 6.476], [6.055, 4.057, 16.04], [3.118, 5.158, 12.036], [0.36, 10.124, 11.187], [1.948, 9.647, 11.207], [7.723, 8.423, 14.34], [8.066, 5.465, 8.911], [5.315, 3.824, 10.908], [0.302, 1.243, 10.914], [8.619, 6.443, 6.358], [5.19, 9.317, 8.244], [2.451, 5.576, 8.668], [8.099, 9.102, 6.024], [5.44, 3.963, 21.789], [3.97, 7.464, 23.176], [2.674, 2.217, 23.551], [8.791, 7.26, 13.919], [5.117, 9.213, 23.602], [6.857, 7.47, 17.774], [9.076, 2.437, 19.184], [7.969, 3.965, 21.599], [5.477, 5.581, 16.042], [6.556, 5.713, 22.08], [1.306, 2.216, 22.076], [7.074, 9.278, 19.934], [1.441, 2.112, 19.959], [9.625, 3.144, 16.549], [1.307, 9.215, 22.074], [0.225, 6.544, 14.599], [10.368, 2.213, 23.603], [2.808, 0.559, 19.395], [1.473, 5.849, 19.867], [2.675, 9.218, 23.549], [2.673, 5.719, 23.55], [3.97, 0.463, 23.179], [0.029, 1.951, 17.887], [3.828, 2.411, 19.022], [2.575, 3.877, 19.464], [2.253, 0.009, 15.047], [1.592, 0.526, 17.82], [3.692, 5.423, 18.761], [2.522, 8.541, 15.392], [2.72, 7.465, 21.592], [7.178, 0.472, 17.674], [5.115, 5.713, 23.602], [5.63, 0.38, 15.74], [7.924, 5.716, 23.555], [4.474, 8.255, 15.949], [5.748, 9.187, 17.167], [0.19, 3.966, 21.79], [6.29, 8.086, 13.64], [0.191, 7.466, 21.789], [10.368, 9.215, 23.602], [9.221, 7.465, 23.182], [2.06, 8.103, 17.505], [9.02, 5.321, 19.126], [5.496, 6.066, 18.126], [9.937, 0.402, 16.355], [0.149, 5.701, 18.179], [3.969, 3.962, 23.18], [7.97, 0.465, 21.597], [1.916, 9.237, 19.926], [7.926, 2.217, 23.556], [7.971, 7.464, 21.597], [0.301, 9.317, 17.475], [6.466, 3.991, 17.735], [6.557, 2.215, 22.082], [4.438, 10.434, 18.295], [1.132, 3.832, 18.076], [2.23, 6.587, 14.898], [2.72, 0.465, 21.593], [5.442, 0.465, 21.79], [9.222, 0.464, 23.18], [0.191, 0.465, 21.786], [1.305, 5.716, 22.076], [2.772, 7.493, 19.326], [5.116, 2.214, 23.606], [6.558, 9.214, 22.079], [8.013, 0.513, 19.505], [5.444, 7.464, 21.788], [9.22, 3.964, 23.183], [7.926, 9.217, 23.554], [7.681, 3.866, 19.465], [2.717, 3.965, 21.595], [10.367, 5.715, 23.604], [8.833, 5.598, 12.24], [4.084, 2.999, 13.187], [4.906, 2.934, 15.954], [9.782, 10.463, 18.875], [0.417, 8.51, 15.492], [6.573, 5.664, 19.878], [9.107, 1.889, 14.388], [10.245, 5.923, 16.357], [0.33, 0.521, 14.208], [6.493, 1.686, 12.21], [3.882, 1.343, 14.354], [4.666, 6.794, 14.18], [6.63, 2.141, 19.914], [4.599, 7.826, 18.712], [4.192, 0.011, 12.715], [6.339, 10.15, 12.405], [5.397, 1.758, 17.699], [7.882, 0.473, 15.562], [8.141, 7.45, 19.427], [0.786, 3.812, 11.639]]}, "structure_after_r2SCAN": {"cell_angstrom": [10.5, 10.5, 29.0], "elements": "O O O O O O O O O Si O O Si Si O Si Si Si O O O O O O O Si O O O O O Si O O O O O O O O O O Si Si Si O Si O O O Si O O O Si Si O O Si Si Si O Si O Si Si O O Si O Si Si O Hf O O O O O O O Hf Hf O O O Hf Hf O Hf O O O Hf Hf O Hf O O O Hf O O O O O O Hf O O O O Hf O O Hf O Hf Hf O O O O Hf O Hf O O O O O Hf O Hf Hf O Hf Hf O Hf O Hf O O Lu O O O O O O O Sc O Lu Lu O O O Lu Lu Sc Lu O", "tags": "10010001001010111010110111011000110111100011001000000010111011111011000022212112122111212112221111111212121121222111112212211211122222122122212211111111111111111111", "positions_angstrom": [[2.552, 2.411, 10.484], [7.977, 2.748, 7.021], [0.426, 9.484, 7.603], [3.02, 8.344, 13.165], [2.584, 2.646, 5.893], [4.185, 0.449, 6.354], [9.515, 9.741, 5.416], [1.604, 5.794, 10.013], [2.039, 4.202, 7.92], [7.746, 1.691, 8.216], [9.82, 7.806, 18.287], [6.371, 1.012, 7.76], [3.311, 1.805, 9.193], [0.568, 9.525, 5.977], [7.195, 3.751, 15.003], [4.424, 4.347, 12.274], [1.501, 5.319, 11.553], [9.56, 9.828, 8.391], [6.569, 9.911, 10.396], [1.297, 8.131, 5.479], [8.458, 6.198, 10.256], [4.244, 0.631, 9.76], [8.597, 4.931, 5.779], [10.395, 9.837, 12.637], [7.388, 2.244, 9.715], [1.316, 2.313, 11.555], [0.085, 3.268, 6.391], [9.549, 4.653, 14.056], [5.482, 5.313, 12.988], [8.351, 9.051, 7.635], [9.152, 0.88, 8.221], [5.559, 10.349, 7.012], [1.554, 1.761, 13.074], [0.448, 6.239, 12.389], [2.138, 6.81, 7.655], [7.931, 9.993, 13.664], [9.894, 9.5, 9.956], [4.366, 2.972, 8.628], [7.431, 9.022, 15.809], [9.245, 4.48, 8.363], [2.243, 1.184, 8.046], [7.773, 6.522, 7.73], [8.838, 3.443, 14.853], [3.22, 9.373, 11.911], [9.147, 3.828, 6.855], [1.614, 5.299, 5.596], [5.089, 4.315, 9.221], [8.038, 7.598, 5.394], [1.598, 0.23, 5.644], [6.657, 4.666, 8.99], [1.607, 3.85, 6.401], [4.051, 5.562, 8.913], [10.165, 6.702, 6.759], [6.602, 9.758, 5.873], [6.904, 2.795, 11.156], [1.216, 6.734, 6.32], [7.871, 3.866, 11.752], [4.308, 8.77, 10.835], [5.117, 9.759, 9.765], [2.69, 1.112, 6.476], [5.852, 4.118, 15.791], [3.088, 5.326, 12.043], [0.312, 10.166, 11.125], [1.898, 9.722, 11.055], [7.589, 8.489, 14.256], [8.066, 5.465, 8.911], [5.257, 3.845, 10.856], [0.242, 1.292, 10.887], [8.619, 6.443, 6.358], [5.19, 9.317, 8.244], [2.451, 5.576, 8.668], [8.099, 9.102, 6.024], [5.178, 4.053, 21.529], [3.709, 7.553, 22.916], [2.413, 2.306, 23.291], [8.642, 7.32, 13.854], [4.855, 9.303, 23.342], [6.624, 7.501, 17.515], [8.855, 2.521, 19.024], [7.708, 4.054, 21.339], [5.249, 5.628, 15.803], [6.295, 5.803, 21.82], [1.044, 2.306, 21.816], [6.826, 9.374, 19.655], [1.197, 2.205, 19.717], [9.319, 3.192, 16.403], [1.046, 9.305, 21.814], [0.094, 6.608, 14.463], [10.106, 2.303, 23.343], [2.591, 0.643, 19.154], [1.245, 5.922, 19.652], [2.414, 9.308, 23.289], [2.412, 5.809, 23.29], [3.708, 0.553, 22.919], [-0.197, 2.027, 17.709], [3.59, 2.502, 18.784], [2.339, 3.965, 19.202], [2.073, 0.06, 14.978], [1.384, 0.629, 17.605], [3.426, 5.52, 18.487], [2.366, 8.603, 15.219], [2.458, 7.555, 21.332], [6.999, 0.622, 17.445], [4.853, 5.802, 23.342], [5.428, 0.421, 15.545], [7.663, 5.806, 23.296], [4.302, 8.272, 15.805], [5.555, 9.274, 16.964], [-0.072, 4.055, 21.53], [6.147, 8.153, 13.574], [-0.071, 7.555, 21.529], [10.107, 9.305, 23.342], [8.959, 7.554, 22.922], [1.871, 8.175, 17.322], [8.783, 5.413, 18.932], [5.244, 6.139, 17.866], [9.754, 0.473, 16.169], [-0.087, 5.79, 17.989], [3.707, 4.052, 22.92], [7.709, 0.554, 21.337], [1.66, 9.325, 19.677], [7.665, 2.306, 23.297], [7.71, 7.553, 21.338], [0.119, 9.396, 17.284], [6.266, 4.063, 17.479], [6.296, 2.305, 21.822], [4.228, 10.517, 18.096], [0.897, 3.917, 17.838], [2.081, 6.627, 14.782], [2.458, 0.555, 21.333], [5.18, 0.555, 21.53], [8.961, 0.553, 22.92], [-0.07, 0.554, 21.526], [1.044, 5.806, 21.816], [2.57, 7.564, 19.104], [4.855, 2.304, 23.346], [6.296, 9.304, 21.819], [7.801, 0.612, 19.265], [5.182, 7.554, 21.529], [8.958, 4.054, 22.923], [7.664, 9.307, 23.295], [7.449, 3.952, 19.201], [2.456, 4.055, 21.335], [10.106, 5.805, 23.344], [8.656, 5.672, 12.204], [3.942, 3.096, 13.061], [4.698, 2.998, 15.746], [9.572, 10.563, 18.666], [0.257, 8.568, 15.329], [6.307, 5.731, 19.626], [8.964, 1.955, 14.203], [10.01, 5.977, 16.185], [0.184, 0.568, 14.104], [6.383, 1.747, 12.206], [3.65, 1.44, 14.219], [4.481, 6.831, 13.984], [6.376, 2.233, 19.659], [4.403, 7.89, 18.557], [4.042, 0.094, 12.628], [6.196, 10.206, 12.369], [5.192, 1.847, 17.5], [7.726, 0.587, 15.387], [7.893, 7.525, 19.164], [0.813, 3.852, 11.64]]}, "run_times": ["melt and quench of 2 cells with the learned potential PET-MAD, 64 runs (164 atoms): 2,024 to 5,140 s each on 4 vCPUs (AMD EPYC, Intel Xeon).", "r²SCAN relaxation, 128 runs (164 atoms): 130 to 1,020 s each on 16 vCPUs (AMD EPYC, Intel Xeon).", "HSE06 single point, 4 runs (164 atoms): 425 to 596 s each on 16 vCPUs (AMD EPYC)."]}